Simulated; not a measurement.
{"step": "Al(N(CH3)2)2Cl* → Al(N(CH3)2)Cl* + N(CH3)2*", "face": "Al₃Ti(110)", "about": "Part of a network of reactions for the thermal atomic layer deposition of Al3Ti on itself. The slab was cut from the crystal at rev-vdW-DF2's lattice (a = 3.833, c = 8.610 Å), and is 8.1 Å thick, with its lowest 57% of atoms held and Al outermost. In rev-vdW-DF2 it had the lowest surface energy of 23 endings of 9 low-index faces that aren't polar, each in its smallest cell, at chemical potentials midway between those of the film's equilibria with its two neighbouring solids. In rev-vdW-DF2's tests of this slab with Cl, CO and an adatom, a finer k-mesh than the energies' moved an energy of adsorption by up to 0.03 eV (1.9%), a wider cell (where the site was the same) by 0.007 eV (0.5%), and more held layers by 0.07 eV (4.5%), where the percentages are of those energies' mean size.", "method": "Plane-wave PAW DFT in our DFT code. rev-vdW-DF2 made the structures and vibrations, from starts that learned potentials proposed, and r²SCAN+rVV10, optB88-vdW and RPBE are single points on those structures. optB88-vdW is close kin to rev-vdW-DF2, so their agreement shows little, and RPBE has no dispersion, so it binds large fragments too weakly. A star marks what is adsorbed. Each fragment is alone in its cell on a clean face, where a film that grows is crowded and rough. Energies are electronic, with no zero-point energy unless they say so. The slab is Al66Ti18, with its lowest 48 atoms held, in a cell of 1.40 nm² by 25 Å, with a dipole correction. Its k-mesh is 2×2 shifted for structures and 3×3 shifted for energies, which are extrapolated from a Gaussian smearing of 0.2 eV. Each energy had a search for lower electronic states. rev-vdW-DF2's also tested for a magnet, and the other methods have spin only where it found one. Wavenumbers are with the slab held still, so by the reduced mass the stretch of a bond to one of its atoms is too low, by up to about half where that atom is much the lighter. Reactants and products are each at their lowest found, and apart, from runs that aren't among those timed here. Free molecules and solids were relaxed in rev-vdW-DF2 too, in cells and meshes of their own, and each method has one cutoff for them and the slab. Atoms count as bonded within 1.22 times the sum of their covalent radii plus 0.1 Å, and hollows of different stacking aren't told apart.", "search": "The learned potential PET-MAD began 18 scans and 40 guesses with the bonds half made, and refined the lowest, which it also tried at 24 other places. Another learned potential climbed from 32 copies of the lowest tops. DFT tried 4 of the lowest paths, and a lower one may exist. Moves between sites and conformers are taken to be faster than the step. One calculator jumped between all these structures, which is the likely cause of any warning on its trajectory's energy.", "known_errors": ["Against 15 barriers of small molecules on Ru, Rh, Ir and NiAl, derived from measurements (three are those of functionals that match molecular beams, one of them RPBE), the mean absolute error was 0.41 eV (46% of the mean size) in rev-vdW-DF2, 0.50 (55%) in r²SCAN+rVV10, 0.35 (39%) in optB88-vdW and 0.16 (18%) in RPBE. On average rev-vdW-DF2 put the 7 from the gas 0.56 eV (77%) too low, the 5 splittings on the surface 0.29 eV (31%) too low and the 3 recombinations 0.28 eV (22%) too high. In rev-vdW-DF2, 29 differences between them of over 0.2 eV (0.87 on average) were 58% off, and 86% had the right sign. So rev-vdW-DF2 missed our pass mark (0.2 eV and 25%, with differences under 50% off and 85% right in sign). RPBE met it. Trends between faces are barely tested. No measured case had a halogen, a precursor or a large ligand, or was on Mo or a silicide.", "In all 26 whole reactions that were checked against tabulated enthalpies (of metal halides, carbonyls and RuO₄), all four methods put the way from the gaseous precursor to the film too far uphill, by a mean 1.6 to 1.9 eV a molecule (47% to 57% of the mean size). Their spread doesn't show this error, and how it's shared among the steps is unknown.", "A random 162 steps were searched again on PET-MAD alone, about three times as hard and from another seed. In rev-vdW-DF2 its top was over 0.1 eV lower (about 14% of a typical barrier) in 24, and that much higher in 11. Only 10 of the lower ones were converged saddles that lead to the products, and those were at most 0.5 eV lower.", "As a test of the program alone, VASP made r²SCAN+rVV10 single points on the same structures for 1099 steps of smaller fragments without spin. Its barriers differed from our DFT code's by a mean 0.004 eV (0.6% of their mean size), and by at most 0.03."], "outcome": "The top is a saddle that was converged on DFT's forces, with a negative curvature along its mode. DFT relaxations from its two sides gave the structures before and after it. Those could stop at 0.05 eV/Å, so either may be a shelf and no true minimum.", "top_above_the_reactants_eV": {"rev-vdW-DF2": 0.86, "r²SCAN+rVV10": 0.92, "optB88-vdW": 0.87, "RPBE": 0.85, "range": "0.07 eV, 8% of their mean size (0.06 eV without RPBE)"}, "top_above_the_free_molecule_eV": {"rev-vdW-DF2": -1.97, "r²SCAN+rVV10": -2.09, "optB88-vdW": -1.98, "RPBE": -0.46, "range": "1.63 eV, 100% of their mean size (0.12 eV without RPBE)", "signs": "agree"}, "reaction_energy_eV": {"rev-vdW-DF2": 0.04, "r²SCAN+rVV10": 0.05, "optB88-vdW": 0.07, "RPBE": -0.12, "range": "0.19 eV, of values near zero (0.03 eV without RPBE)", "signs": "differ, but only by RPBE's"}, "rates": {"about": "By transition-state theory, at kT/h over the highest in free energy of the top and the two sides, with no tunnelling, diffusion or count of equivalent paths. Where two fragments meet, a constant is per site, and is to be multiplied by both coverages. The adsorbate's atoms vibrate harmonically on a rigid slab, with imaginary modes and those under 50 cm⁻¹ raised to that, which understates the entropy of what is loosely bound.", "°C": [200, 300, 400], "forward": {"rev-vdW-DF2_zero_point_change_to_the_top_eV": -0.04, "rev-vdW-DF2_prefactor_over_the_top_at_300_°C_per_s": "1.5e+13", "log10_rate_constant_per_s": {"rev-vdW-DF2": [4.5, 6.1, 7.2], "r²SCAN+rVV10": [3.9, 5.5, 6.7], "optB88-vdW": [4.4, 6.0, 7.1], "RPBE": [4.5, 6.1, 7.2], "range": [0.6, 0.6, 0.5], "range_without_RPBE": [0.6, 0.6, 0.5]}}, "backward": {"rev-vdW-DF2_zero_point_change_to_the_top_eV": -0.01, "rev-vdW-DF2_prefactor_over_the_top_at_300_°C_per_s": "2.4e+12", "log10_rate_constant_per_s": {"rev-vdW-DF2": [3.8, 5.3, 6.4], "r²SCAN+rVV10": [3.3, 4.9, 6.0], "optB88-vdW": [4.0, 5.5, 6.5], "RPBE": [2.1, 3.9, 5.2], "range": [1.9, 1.6, 1.3], "range_without_RPBE": [0.7, 0.6, 0.5]}}, "from_the_gas": {"about": "Of an ideal gas that is trapped at every collision, and then either leaves or takes this step, on 15 sites a nm².", "collisions_per_site_and_s_at_10_Pa": [6600.0, 6000.0, 5500.0], "log10_chance_per_collision": {"rev-vdW-DF2": [0.0, 0.0, 0.0], "r²SCAN+rVV10": [0.0, 0.0, 0.0], "optB88-vdW": [0.0, 0.0, 0.0], "RPBE": [-2.2, -2.9, -3.4], "range": [2.2, 2.9, 3.4], "range_without_RPBE": [0.0, 0.0, 0.0]}}}, "in_rev-vdW-DF2": {"apart": {"Al(N(CH3)2)2Cl*": "Al to 4 Al and 1 Ti; N to 1 Al (×2)", "Al(N(CH3)2)Cl*": "Al to 4 Al and 1 Ti; N to 1 Al", "N(CH3)2*": "N to 2 Al"}, "along_the_path": {"before": {"eV_against_the_top_on_the_structures_mesh": -0.52, "parting_Al1–N15_Å": 1.98, "bonded": "Al to 2 Al and 1 Ti; N to 1 Al (×2)"}, "top": {"eV_against_the_top_on_the_structures_mesh": 0.0, "parting_Al1–N15_Å": 2.83, "bonded": "Al to 4 Al and 1 Ti; N to 1 Al (×2)"}, "after": {"eV_against_the_top_on_the_structures_mesh": -0.67, "parting_Al1–N15_Å": 3.81, "bonded": "Al to 4 Al and 1 Ti; N to 1 Al; N to 2 Al"}}, "at_the_top": {"bonds_to_the_slab_Å": {"Al1–Ti(s)": [2.69], "Al1–Al(s)": [2.73, 2.78, 3.03, 3.17], "N6–Al(s)": [2.02], "N15–Al(s)": [1.92]}, "own_bonds_Å": {"Al1–N6": 1.97, "C2–N6": 1.48, "N6–C7": 1.48, "C11–N15": 1.46, "N15–C16": 1.47, "Al1–Cl20": 2.18}, "bader_charge_e": -1.39, "bader_charges_e": {"Al1": 1.12, "C2": 0.3, "N6": -1.51, "C7": 0.28, "C11": 0.31, "N15": -1.38, "C16": 0.31, "Cl20": -0.82}, "work_function_eV": {"clean": 4.3, "with_it": 4.12}, "d_band_centre_of_the_bonded_atoms_when_clean_eV": 1.23, "largest_move_of_a_slab_atom_Å": 0.19, "wavenumbers_cm-1": "163i 55 61 73 95 133 146 165 165 184 194 202 219 245 260 268 281 284 328 348 437 469 480 507 891 909 1020 1029 1069 1071 1094 1111 1113 1134 1205 1209 1383 1385 1404 1408 1412 1413 1424 1432 1435 1441 1449 1457 2834 2857 2873 2904 2910 2921 2947 2955 2979 2981 2982 3049", "structure_Å": "Al1 0.00 0.00 1.45; C2 0.89 -2.44 2.99; H3 0.09 -3.04 2.55; H4 0.55 -2.03 3.95; H5 1.76 -3.10 3.18; N6 1.29 -1.36 2.06; C7 2.50 -0.71 2.61; H8 2.82 0.13 1.97; H9 2.30 -0.32 3.62; H10 3.34 -1.43 2.67; C11 -2.98 -0.61 2.54; H12 -2.62 -0.39 3.56; H13 -2.89 0.31 1.94; H14 -4.06 -0.86 2.61; N15 -2.21 -1.70 1.93; C16 -2.40 -2.92 2.73; H17 -3.48 -3.16 2.83; H18 -1.92 -3.78 2.26; H19 -2.00 -2.79 3.75; Cl20 -0.28 1.27 3.20; Ti(s) -0.14 0.20 -1.23; Al(s) -1.57 -1.89 0.14; Al(s) 1.25 2.34 -0.02; Al(s) 1.34 -1.99 0.14; Al(s) -1.51 2.35 -0.03"}}, "notes": ["No barrier was sought between the gas and its adsorbed state."], "run_times": ["a search for a fragment's poses with the learned potential PET-MAD (104 atoms): 816 s on 16 vCPUs (AMD EPYC).", "a search for a step's saddles with the learned potential PET-MAD (104 atoms): 1,452 s on 16 vCPUs (AMD EPYC).", "rev-vdW-DF2 search for a saddle and its ends in our DFT code, with the learned potential PET-MAD choosing the steps, 2 runs (104 atoms): 292 to 726 s each on 16 vCPUs (AMD EPYC, Intel Xeon).", "rev-vdW-DF2 relaxation of a slab in our DFT code (84 atoms): 22 s on 16 vCPUs (AMD EPYC).", "rev-vdW-DF2 single point on a slab in our DFT code, with a search for lower electronic states, 3 runs (84 to 104 atoms): 16 to 418 s each on 16 vCPUs (AMD EPYC, Intel Xeon).", "r²SCAN+rVV10 single point on a slab in our DFT code, with a search for lower electronic states, 2 runs (84 to 104 atoms): 87 to 160 s each on 16 vCPUs (AMD EPYC).", "optB88-vdW single point on a slab in our DFT code, with a search for lower electronic states, 2 runs (84 to 104 atoms): 23 to 72 s each on 16 vCPUs (AMD EPYC).", "RPBE single point on a slab in our DFT code, with a search for lower electronic states, 2 runs (84 to 104 atoms): 21 to 35 s each on 16 vCPUs (AMD EPYC).", "searches for saddles and their ends with a learned potential, and not DFT (104 atoms): 53 s on one shared H100.", "rev-vdW-DF2 force constants of an adsorbate by finite differences in our DFT code, 4 runs (104 atoms): 512 to 1,420 s each on 16 vCPUs (AMD EPYC, Intel Xeon)."]}